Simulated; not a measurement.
{"formula": "Rb2Cu3ZnF12", "space_group": "R-3m", "property": "electric field gradients and quadrupole couplings", "method": {"name": "r²SCAN", "program": "dft", "known_error": "In our tests on 74 crystals, none a known magnet or with a U, 83 quadrupole couplings lay typically 10% from the measured ones, but small ones can be far off, and in four salts with nearly degenerate d orbitals Fe's Mössbauer splittings were mostly 1.6 to 3 times too large."}, "notes": ["The gradients are for atoms at rest. Vzz is the tensor's principal value of largest size. A coupling is the size of eQVzz/h, for the isotope's tabulated quadrupole moment Q (Stone, IAEA, INDC(NDS)-0833, 2021). A site's number counts its element's sites in the structure's order.", "The remaining notes are on the crystal's structure and ground state.", "Without a U, r²SCAN can turn an insulating oxide or halide with moments into a metal.", "r²SCAN can give a metal moments that are too large, or that the real one lacks, and can choose the wrong order."], "caution": "Some of these results are doubtful; see the notes after them.", "values": {"sites": {"Rb": {"Vzz_1e21_V_per_m2": -0.45, "asymmetry": 0.26, "isotope": "87Rb", "quadrupole_coupling_size_MHz": 1.44, "highest_NQR_line_MHz": 0.73}, "Cu": {"Vzz_1e21_V_per_m2": -9.08, "asymmetry": 0.07, "Vzz_axis": "towards a neighbouring F", "isotope": "63Cu", "quadrupole_coupling_size_MHz": 48.3, "highest_NQR_line_MHz": 24.2}, "Zn": {"Vzz_1e21_V_per_m2": 1.28, "asymmetry": 0.26, "isotope": "67Zn", "quadrupole_coupling_size_MHz": 3.77, "highest_NQR_line_MHz": 1.12}, "F1": {"Vzz_1e21_V_per_m2": 15.2, "asymmetry": 0.34}, "F2": {"Vzz_1e21_V_per_m2": 12.7, "asymmetry": 0.39}}}, "structure": {"cell": {"a": 7.217, "c": 17.346}, "sites": [["Rb", "6c", 0, 0, 0.3752], ["Cu", "9d", 0.5, 0, 0.5], ["Zn", "3a", 0, 0, 0], ["F", "18h", 0.1298, 0.8702, 0.1863], ["F", "18h", 0.1369, 0.8631, 0.9395]], "relaxed_in": "r²SCAN", "starting_structure": "a calculated one from the Alexandria database"}, "ground_state": {"method": "r²SCAN", "program": "dft", "energy_above_hull_meV_per_atom": 0, "magnetic_order": "ferrimagnetic", "kind_of_order_is_decided_in_this_method": false}, "notes_on_the_results": {"notes": ["Among the atoms of Cu, Vzz lies along 3 different directions.", "By Löwdin's projections, Cu's d orbitals hold 8.89 electrons, and dxy + dx²−y² − (dxz + dyz)/2 − dz² is −0.24, with z along the axis of Vzz. These counts move charge from anions to cations, so they compare only between sites with like neighbours, and to about 0.03 electron. A positive imbalance makes Vzz more positive, but uneven p orbitals, which aren't counted, often outweigh it.", "At Rb, Zn, F1 and F2, a coarser mesh of k-points may change the gradient by up to a quarter, or by 0.04 × 10²¹ V/m² where it is small.", "The gradients are those of the magnetic state, whose order, uneven filling of the orbitals or slight distortion can give a site a gradient or an asymmetry that the structure's symmetry forbids. Where it makes a site's atoms differ, the largest is given. Vzz runs from −9.08 to +4.96 at Cu, from +14.5 to +15.2 at F1 and from +12.0 to +12.7 at F2. An NQR line leaves out the hyperfine field of that order, which would split it.", "The remaining notes are on the crystal's structure and ground state.", "The magnetic order is undecided, since the lowest states are too close to rank with confidence.", "In its magnetic order, a distortion strains the crystal by up to 1.0% and shifts atoms by up to 0.02 Å, which is averaged out in the structure that is given.", "The ground state's Fermi level lies about 0.4 eV above a gap of about 0.4 eV, with 1 electron between them for every 18 atoms."]}, "run_times": {"this_property": ["r²SCAN single point with electric field gradients, 2 runs (18 atoms, spin-polarised): 77 s (7×7×7 k-mesh) and 3.9 min (9×9×9 k-mesh) on 16 vCPUs (Intel Xeon).", "r²SCAN single point (18 atoms, 484 k-points, spin-polarised): 2.3 min on 16 vCPUs (Intel Xeon).", "Together these used 2.0 vCPU-hours."]}}